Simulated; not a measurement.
{"series": "Ions by the loss of H from MH(SiMe3), in the gas", "what_changes": "the central atom, M", "about": "These values are gathered from the members' own records, and the series may have further members that aren't given here. A pair of members is compared in the methods that have both. The methods disagree on it if two put it in opposite orders, each by more than any stated margin, and it's otherwise too close to tell if one is within that margin. Signs are counted likewise. A percentage is null where the mean size is within the margin. Agreement between methods doesn't show that they're right.", "quantities": [{"quantity": "the threshold at 0 K of dissociative attachment, with the electron on what is lost, in eV", "methods_and_checks": ["A threshold is the least energy that an electron has to bring for the parts at rest, with no barrier or resonance calculated, and a negative one means that the step gives out energy. Single points in PySCF, in a triple-zeta basis with diffuse functions (quadruple zeta for CCSD(T)), on ωB97X-D3(BJ) structures, with a shared spin–orbit shift and, unless the value is vertical, zero-point energy. A member may never have been made. Each ion has the lowest form that any start reached. Other isomers weren't searched for, and may lie lower. Thresholds of attachment aren't checked against measurements."], "members": [{"member": "e⁻ + ZnH(SiMe3) → Zn(SiMe3) + H⁻", "ωB97M-V": 2.47, "PBE0-D3(BJ)": 2.44, "r²SCAN-D4": 2.44, "B2GP-PLYP-D3(BJ)": 2.57, "CCSD(T)": 2.49}, {"member": "e⁻ + AlH(SiMe3) → Al(SiMe3) + H⁻", "ωB97M-V": 1.46, "PBE0-D3(BJ)": 1.78, "r²SCAN-D4": 1.9, "B2GP-PLYP-D3(BJ)": 1.77, "CCSD(T)": 1.56}, {"member": "e⁻ + SeH(SiMe3) → Se(SiMe3) + H⁻", "ωB97M-V": 2.48, "PBE0-D3(BJ)": 2.62, "r²SCAN-D4": 2.56, "B2GP-PLYP-D3(BJ)": 2.68, "CCSD(T)": 2.57}, {"member": "e⁻ + TeH(SiMe3) → Te(SiMe3) + H⁻", "ωB97M-V": 1.95, "PBE0-D3(BJ)": 2.1, "r²SCAN-D4": 2.02, "B2GP-PLYP-D3(BJ)": 2.14, "CCSD(T)": 2.02}], "agreement": {"margin": 0.05, "all methods": {"on_each_member's_sign": {"agree": 4, "disagree": 0}, "on_each_pair's_order": {"agree": 5, "disagree": 0, "too_close_to_tell": 1}}, "PBE0-D3(BJ) against ωB97M-V": {"on_each_member's_sign": {"agree": 4, "disagree": 0}, "on_each_pair's_order": {"agree": 5, "disagree": 0, "too_close_to_tell": 1}, "mean_difference": 0.145, "mean_absolute_difference_as_percent_of_the_mean_size": 7.7, "mean_absolute_difference_in_changes_between_members_as_percent_of_their_mean_size": 29.6}, "r²SCAN-D4 against ωB97M-V": {"on_each_member's_sign": {"agree": 4, "disagree": 0}, "on_each_pair's_order": {"agree": 5, "disagree": 0, "too_close_to_tell": 1}, "mean_difference": 0.14, "mean_absolute_difference_as_percent_of_the_mean_size": 7.4, "mean_absolute_difference_in_changes_between_members_as_percent_of_their_mean_size": 39.7}, "B2GP-PLYP-D3(BJ) against ωB97M-V": {"on_each_member's_sign": {"agree": 4, "disagree": 0}, "on_each_pair's_order": {"agree": 5, "disagree": 0, "too_close_to_tell": 1}, "mean_difference": 0.2, "mean_absolute_difference_as_percent_of_the_mean_size": 9.6, "mean_absolute_difference_in_changes_between_members_as_percent_of_their_mean_size": 17.9}, "CCSD(T) against ωB97M-V": {"on_each_member's_sign": {"agree": 4, "disagree": 0}, "on_each_pair's_order": {"agree": 5, "disagree": 0, "too_close_to_tell": 1}, "mean_difference": 0.07, "mean_absolute_difference_as_percent_of_the_mean_size": 3.3, "mean_absolute_difference_in_changes_between_members_as_percent_of_their_mean_size": 7.3}}}, {"quantity": "the threshold at 0 K of dissociative ionisation, in eV", "methods_and_checks": ["A threshold is the least energy that an electron has to bring for the parts at rest, with no barrier or resonance calculated, and a negative one means that the step gives out energy. Single points in PySCF, in a triple-zeta basis with diffuse functions (quadruple zeta for CCSD(T)), on ωB97X-D3(BJ) structures, with a shared spin–orbit shift and, unless the value is vertical, zero-point energy. A member may never have been made. Each ion has the lowest form that any start reached. Other isomers weren't searched for, and may lie lower. The check that follows covers only the members that are marked as within it. On 16 measured thresholds of dissociative ionisation (of halomethanes, three hydrides and three carbonyls), ωB97M-V is off by a mean of 0.25 eV (2.1%), which passes the limit of 3% that was set beforehand, as do its trends."], "members": [{"member": "e⁻ + ZnH(SiMe3) → Zn(SiMe3)⁺ + H + 2 e⁻", "ωB97M-V": 9.1, "PBE0-D3(BJ)": 8.96, "r²SCAN-D4": 9.16, "B2GP-PLYP-D3(BJ)": 8.95, "CCSD(T)": 9.17}, {"member": "e⁻ + AlH(SiMe3) → Al(SiMe3)⁺ + H + 2 e⁻", "ωB97M-V": 8.69, "PBE0-D3(BJ)": 8.76, "r²SCAN-D4": 8.91, "B2GP-PLYP-D3(BJ)": 8.72, "CCSD(T)": 8.93}, {"member": "e⁻ + SeH(SiMe3) → Se(SiMe3)⁺ + H + 2 e⁻", "ωB97M-V": 11.66, "PBE0-D3(BJ)": 11.57, "r²SCAN-D4": 11.62, "B2GP-PLYP-D3(BJ)": 11.58, "CCSD(T)": 11.75}, {"member": "e⁻ + TeH(SiMe3) → Te(SiMe3)⁺ + H + 2 e⁻", "ωB97M-V": 10.63, "PBE0-D3(BJ)": 10.56, "r²SCAN-D4": 10.58, "B2GP-PLYP-D3(BJ)": 10.53, "CCSD(T)": 10.68}], "agreement": {"margin": 0.05, "all methods": {"on_each_member's_sign": {"agree": 4, "disagree": 0}, "on_each_pair's_order": {"agree": 6, "disagree": 0}}, "PBE0-D3(BJ) against ωB97M-V": {"on_each_member's_sign": {"agree": 4, "disagree": 0}, "on_each_pair's_order": {"agree": 6, "disagree": 0}, "mean_difference": -0.0575, "mean_absolute_difference_as_percent_of_the_mean_size": 0.9, "mean_absolute_difference_in_changes_between_members_as_percent_of_their_mean_size": 6.2}, "r²SCAN-D4 against ωB97M-V": {"on_each_member's_sign": {"agree": 4, "disagree": 0}, "on_each_pair's_order": {"agree": 6, "disagree": 0}, "mean_difference": 0.0475, "mean_absolute_difference_as_percent_of_the_mean_size": 0.9, "mean_absolute_difference_in_changes_between_members_as_percent_of_their_mean_size": 8.7}, "B2GP-PLYP-D3(BJ) against ωB97M-V": {"on_each_member's_sign": {"agree": 4, "disagree": 0}, "on_each_pair's_order": {"agree": 6, "disagree": 0}, "mean_difference": -0.075, "mean_absolute_difference_as_percent_of_the_mean_size": 0.9, "mean_absolute_difference_in_changes_between_members_as_percent_of_their_mean_size": 5.4}, "CCSD(T) against ωB97M-V": {"on_each_member's_sign": {"agree": 4, "disagree": 0}, "on_each_pair's_order": {"agree": 6, "disagree": 0}, "mean_difference": 0.112, "mean_absolute_difference_as_percent_of_the_mean_size": 1.1, "mean_absolute_difference_in_changes_between_members_as_percent_of_their_mean_size": 5.7}}}, {"quantity": "the threshold at 0 K of dissociative attachment, with the electron on what remains, in eV", "methods_and_checks": ["A threshold is the least energy that an electron has to bring for the parts at rest, with no barrier or resonance calculated, and a negative one means that the step gives out energy. Single points in PySCF, in a triple-zeta basis with diffuse functions (quadruple zeta for CCSD(T)), on ωB97X-D3(BJ) structures, with a shared spin–orbit shift and, unless the value is vertical, zero-point energy. A member may never have been made. Each ion has the lowest form that any start reached. Other isomers weren't searched for, and may lie lower. Thresholds of attachment aren't checked against measurements."], "members": [{"member": "e⁻ + ZnH(SiMe3) → Zn(SiMe3)⁻ + H", "ωB97M-V": 2.38, "PBE0-D3(BJ)": 2.26, "r²SCAN-D4": 2.38, "B2GP-PLYP-D3(BJ)": 2.3, "CCSD(T)": 2.3}, {"member": "e⁻ + AlH(SiMe3) → Al(SiMe3)⁻ + H", "ωB97M-V": 1.76, "PBE0-D3(BJ)": 1.68, "r²SCAN-D4": 1.77, "B2GP-PLYP-D3(BJ)": 1.75, "CCSD(T)": 1.66}, {"member": "e⁻ + SeH(SiMe3) → Se(SiMe3)⁻ + H", "ωB97M-V": 0.85, "PBE0-D3(BJ)": 0.83, "r²SCAN-D4": 0.82, "B2GP-PLYP-D3(BJ)": 0.79, "CCSD(T)": 0.78}, {"member": "e⁻ + TeH(SiMe3) → Te(SiMe3)⁻ + H", "ωB97M-V": 0.58, "PBE0-D3(BJ)": 0.56, "r²SCAN-D4": 0.55, "B2GP-PLYP-D3(BJ)": 0.52, "CCSD(T)": 0.51}], "agreement": {"margin": 0.05, "all methods": {"on_each_member's_sign": {"agree": 4, "disagree": 0}, "on_each_pair's_order": {"agree": 6, "disagree": 0}}, "PBE0-D3(BJ) against ωB97M-V": {"on_each_member's_sign": {"agree": 4, "disagree": 0}, "on_each_pair's_order": {"agree": 6, "disagree": 0}, "mean_difference": -0.06, "mean_absolute_difference_as_percent_of_the_mean_size": 4.3, "mean_absolute_difference_in_changes_between_members_as_percent_of_their_mean_size": 5.7}, "r²SCAN-D4 against ωB97M-V": {"on_each_member's_sign": {"agree": 4, "disagree": 0}, "on_each_pair's_order": {"agree": 6, "disagree": 0}, "mean_difference": -0.0125, "mean_absolute_difference_as_percent_of_the_mean_size": 1.3, "mean_absolute_difference_in_changes_between_members_as_percent_of_their_mean_size": 2.4}, "B2GP-PLYP-D3(BJ) against ωB97M-V": {"on_each_member's_sign": {"agree": 4, "disagree": 0}, "on_each_pair's_order": {"agree": 6, "disagree": 0}, "mean_difference": -0.0525, "mean_absolute_difference_as_percent_of_the_mean_size": 3.8, "mean_absolute_difference_in_changes_between_members_as_percent_of_their_mean_size": 3.3}, "CCSD(T) against ωB97M-V": {"on_each_member's_sign": {"agree": 4, "disagree": 0}, "on_each_pair's_order": {"agree": 6, "disagree": 0}, "mean_difference": -0.08, "mean_absolute_difference_as_percent_of_the_mean_size": 5.7, "mean_absolute_difference_in_changes_between_members_as_percent_of_their_mean_size": 1.6}}}]}